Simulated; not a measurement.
{"material": "amorphous B₃₆N₂₇H₂₁Si₁₆ at 2.786 g/cm³", "nominal_atomic_percent": {"B": 36.0, "H": 21.0, "N": 27.0, "Si": 16.0}, "how_its_cells_were_made": "Learned potentials (NEPs) cooled 6 melts of about 118 atoms (starting temperature 3400 to 4000 K) at 7.3 to 8.8 K/ps, at the stated density. Of several coolings of each, the amorphous one of lowest energy was annealed by the learned potential PET-MAD. The amorphous ones were 6 from NEP89. VASP, in r²SCAN+rVV10 without spin, then relaxed each glass's atoms at 0 K. Springs hindered gas molecules from forming while it was hot. The density is an input. So fast a quench leaves far more dangling bonds than a real film has, and the composition may really crystallise or unmix.", "cell": "Number 2 of 6. One cell's values scatter about the glass's.", "atoms_in_the_cell": {"B": 43, "H": 25, "N": 32, "Si": 19}, "structure": {"method": "A learned potential's quench, last relaxed in r²SCAN+rVV10 by our DFT code.", "cubic_cell_side_angstrom": 9.573, "positions_angstrom": {"B": [[4.11, 5.96, 3.91], [1.05, 6.78, 5.44], [3.58, 2.24, 4.0], [7.52, 2.46, 4.1], [9.08, 9.34, 0.7], [8.83, 4.06, 8.05], [7.23, 1.59, 6.85], [5.01, 5.09, 5.49], [4.62, 2.85, 7.2], [3.49, 1.13, 7.59], [6.2, 4.09, 2.55], [3.45, 1.03, 9.52], [7.38, 7.39, 7.04], [7.2, 4.47, 0.81], [0.18, 2.13, 9.42], [6.23, 5.24, 8.94], [3.98, 4.02, 6.2], [4.53, 2.25, 5.52], [2.27, 5.53, 7.2], [6.04, 2.37, 8.09], [1.47, 4.24, 9.38], [3.51, 2.64, 0.57], [6.85, 6.26, 0.74], [9.11, 5.67, 7.59], [3.86, 3.95, 8.59], [0.42, 7.52, 7.7], [9.1, 8.6, 5.47], [8.32, 5.65, 1.48], [7.2, 3.84, 8.76], [4.3, 2.23, 8.64], [7.51, 3.22, 7.14], [6.6, 0.69, 8.31], [2.87, 7.78, 4.19], [1.72, 7.95, 0.09], [8.89, 4.9, 3.17], [3.7, 0.85, 3.09], [6.57, 6.91, 8.64], [6.02, 5.18, 4.11], [7.36, 4.08, 3.88], [5.77, 7.68, 0.71], [1.35, 8.61, 2.44], [2.92, 6.81, 1.91], [7.91, 3.88, 2.21]], "H": [[6.84, 6.88, 3.06], [2.03, 0.88, 4.74], [1.41, 5.85, 4.73], [2.67, 0.72, 2.45], [0.03, 7.5, 3.8], [4.68, 2.99, 4.53], [5.56, 3.09, 2.61], [3.83, 9.5, 3.83], [9.38, 5.74, 1.01], [6.45, 2.8, 9.25], [6.96, 0.76, 9.44], [2.76, 4.37, 1.32], [4.37, 2.92, 1.34], [5.94, 1.63, 1.26], [8.98, 2.57, 0.62], [3.5, 1.61, 5.31], [7.08, 3.69, 6.08], [0.81, 5.06, 0.31], [8.7, 3.74, 6.83], [1.23, 1.85, 0.42], [4.7, 6.13, 5.94], [8.55, 6.13, 2.69], [3.14, 5.52, 4.42], [8.01, 7.94, 2.71], [4.12, 0.03, 0.21]], "N": [[6.18, 7.97, 6.41], [2.69, 3.27, 3.72], [4.77, 5.01, 9.32], [0.52, 3.29, 8.47], [0.72, 4.55, 3.21], [2.22, 7.59, 2.88], [6.65, 6.63, 4.03], [9.32, 0.25, 4.87], [5.18, 7.59, 8.93], [2.75, 7.09, 0.51], [5.79, 8.73, 1.6], [2.46, 4.25, 6.26], [7.86, 6.0, 6.51], [0.61, 1.84, 2.75], [4.25, 7.44, 4.25], [0.92, 8.7, 1.05], [2.03, 7.95, 5.37], [6.41, 9.4, 4.14], [9.31, 7.3, 4.76], [8.23, 0.5, 1.71], [0.5, 2.97, 5.59], [2.05, 1.42, 7.34], [1.6, 8.42, 8.2], [2.27, 3.53, 0.96], [2.58, 4.81, 8.54], [3.95, 9.41, 7.04], [9.32, 6.71, 8.68], [9.43, 0.67, 8.97], [3.86, 5.85, 2.37], [8.76, 8.35, 6.9], [0.88, 6.25, 6.85], [3.34, 6.62, 7.26]], "Si": [[8.4, 0.32, 7.65], [5.17, 5.29, 1.49], [5.45, 8.88, 7.67], [1.62, 0.57, 8.8], [6.29, 1.34, 5.04], [8.78, 1.82, 5.4], [1.55, 4.12, 4.7], [3.72, 6.36, 8.86], [5.73, 7.97, 4.78], [7.16, 9.13, 2.61], [8.11, 5.96, 4.75], [4.85, 0.69, 1.59], [6.41, 5.0, 6.9], [1.44, 2.92, 6.98], [8.5, 2.02, 2.46], [1.06, 0.5, 3.72], [8.29, 7.5, 0.15], [2.81, 8.17, 6.86], [1.51, 3.2, 2.5]]}}, "density": {"method": "It's an input.", "g_per_cm3": 2.79}, "pressure": {"method": "The static pressure at that density, in r²SCAN+rVV10 by our DFT code.", "known_error": "It was within 1.5 GPa of VASP's in 19 films. It depends on the quench, and isn't a prediction of a deposited film's stress.", "caution": "Some of these results are doubtful; see the notes after them.", "gpa": 13.7, "notes_on_the_results": {"caution": ["At this density the quenched network is strongly compressed, so the values below aren't those of a film that is free of stress."]}}, "thermal_conductivity": {"method": "Calculated by the harmonic theory of Allen and Feldman, in r²SCAN+rVV10 without spin, by our plane-wave PAW DFT code. That relaxed the cell's atoms again at its volume, to 0.003 eV/Å, and found its force constants by perturbation theory, at 500 eV and the k-point (¼, ¼, ¼). They were interpolated to 4×4×4 wavevectors. The long-ranged forces of the Born charges are left out in this cell, and the levels there are smeared by 0.05 eV. A mode's diffusivity sums its couplings to the others by the heat flux, and we gave that sum's delta function a Gaussian's standard deviation of 2 meV, which is four spacings of the lower half of the modes. The modes have Bose–Einstein statistics, and the structure is frozen at every temperature. Anharmonicity, the long free paths of sound waves, any electrons' heat and a film's interfaces are left out.", "known_error": "It failed its check, and can read far too low. For 17 films of silicon nitride, silicon and carbon at room temperature, it gave a median 0.7 of the measured value, and 0.4 to 1.0 for eight in ten. It told them apart no better than one constant does. Hydrogenated silicon came out at a third of the measured value, and a bulk diamond-like carbon at under a tenth. Three carbon films read 0.8 to 1.5 at room temperature, and 0.4 to 0.9 at 100 K.", "cautions": ["Some of these results are doubtful; see the notes after them."], "at_300_k_w_per_m_k": 1.3, "along_x_y_and_z_at_300_k_w_per_m_k": [1.35, 1.26, 1.28], "by_temperature_w_per_m_k": {"100 K": 0.442, "150 K": 0.731, "200 K": 0.967, "250 K": 1.15, "300 K": 1.3, "400 K": 1.49, "500 K": 1.61, "600 K": 1.69}, "notes_on_the_results": {"cautions": ["In this cell, halving or doubling the Gaussian changes the value at 100 K by 23%.", "Its response to a field was very uneven, or off by over 10% by the program's estimate, so it was run again without the field."]}}, "run_times": ["r²SCAN+rVV10 relaxation, perturbation theory with a field and Allen–Feldman sums in our DFT code (119 atoms): 656 s on 16 vCPUs (AMD EPYC).", "r²SCAN+rVV10 relaxation, perturbation theory and Allen–Feldman sums in our DFT code (119 atoms): 404 s on 16 vCPUs (AMD EPYC)."]}